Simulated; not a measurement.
{"formula": "CaPbF6", "space_group": "Fm-3m", "property": "point defect", "of": {"defect": "La on Ca's site"}, "method": {"name": "r²SCAN supercell at one k-point, searched from several starting structures in PBEsol, corrected for its size, and set against HSE06's band edges", "program": "VASP 6.6.1, with our DFT code for the band edges and the permittivity, and pydefect 0.10.1 for the correction", "known_error": "Twenty donors' levels were 0.15 eV from measured ones on average, but the seven deeper than 0.1 eV were 0.4 off and the worst 1.4; formation energies were 0.5 eV off for Schottky and Frenkel pairs, nearly all in halides, and a like calculation of neutral oxygen vacancies was 0.8 eV off."}, "notes": ["Only the nearest neighbours are listed, so longer bonds may be left out.", "The remaining notes are on the crystal's structure and ground state.", "The gap of a halide in r²SCAN is typically 25 to 35% too narrow, by our tests."], "caution": "Some of these results are doubtful; see the notes after them.", "structure": {"cell": {"a": 8.622}, "sites": [["Ca", "4a", 0, 0, 0], ["Pb", "4b", 0.5, 0.5, 0.5], ["F", "24e", 0.2603, 0, 0]], "relaxed_in": "r²SCAN", "starting_structure": "a calculated one from the Materials Project"}, "values": {"stable_charges": null, "transition_levels": null, "formation_energy_with_fermi_level_at_valence_band_top_eV": null, "formation_energy_with_fermi_level_in_mid_gap_eV": null}, "ground_state": {"method": "r²SCAN", "program": "our DFT code", "energy_above_hull_meV_per_atom": 8, "magnetic_order": "none"}, "notes_on_the_results": {"notes": ["Charges from +1 to −3 were calculated, in a supercell of 48 atoms whose images lie 10.6 Å apart. There, at one mean-value k-point, away from Γ, VASP relaxed 16 defect structures with PBEsol, and then, with r²SCAN, the best at each charge that the defect held. A relaxation stops, often at its first step in the second functional, once it is predicted to gain under 4 meV more in the first or 8 meV in the second, and that gain is counted. One that runs out of steps may have up to 50 meV left. The size correction (after Kumagai and Oba) uses a static permittivity of 5.1.", "The band edges are HSE06's, by our DFT code, 6.0 eV apart. Aligned by the mean electrostatic potential, HSE06's valence-band top lies 1.12 eV below r²SCAN's, and its conduction-band bottom 0.37 eV above r²SCAN's, whose gap is 4.49 eV with the supercell's settings. These values leave out spin–orbit coupling, which widens the ground state's gap by 0.02 eV. Unless it is said below, a deep level stays put while those edges move, so its depth changes by that edge's shift.", "The defect's levels aren't settled, since at a charge of −2 and −3 the whole cell rearranged.", "The study goes on without counting those runs of the defect, so none of the numbers below is settled. That leaves no calculated state at a charge of −2 and −3, though one there may be stable. It may lie far lower, so any formation energy below may be far too high, and any charge beyond those that were calculated is a guess. As the Fermi level rises through the gap, the defect's charge goes from +1 to 0. (+1/0) lies 3.65 eV above the valence-band top and 2.34 eV below the conduction-band bottom: its electron traps itself on a single Pb (one with 6 F neighbours). That comes from the closed shell's own orbital, counted from the band edge, which avoids the self-interaction that spreads such a carrier. This level moves with that edge, so HSE06's shift is no part of its depth. In our tests an electron that spreads this far over its neighbours came out up to 1 eV deeper than in HSE06, where that charge often wasn't stable.", "At a charge of +1, it has 6 F at 2.30 Å, where Ca had 6 F at 2.24 Å. At a charge of 0 the defect has the trapped electron. 38% of its orbital is on one Pb, with 57% in all on six F nearby. The Pb's 6 bonds to F, of 2.04 to 2.10 Å, lengthen by between 0.14 and 0.25 Å.", "Formation energy, not settled: 0.37 eV with the Fermi level in mid-gap (−2.63 eV at the valence-band top and 1.02 eV at the conduction-band bottom), with chemical potentials, counted from the elements at 0 K, of −14.94 eV for La and −10.88 eV for Ca, in equilibrium with solid PbF₄ from OQMD, solid Ca₅Pb₃F₂₂ (structure by analogy), solid PbF₃ from our own calculations and solid PbLaF₇ (structure by analogy). By these energies the crystal can't form from F₂ at 1000 K and 1 bar (−1.09 eV for F), so, of the growths that its competing phases allow, the one that needs the least of that gas is taken, whether or not it is the best. Where the energy is below zero, the defect would form until it had moved the Fermi level. These energies put the crystal 8 meV per atom above its competing phases of other formulas, which is within the functional's error, so it is taken as level with them, which narrows the chemical potentials' range or fixes them.", "At a charge of 0 the defect can capture a hole from the valence-band top, which frees 3.65 eV. Its luminescence isn't settled, since its levels aren't, so these numbers are only for information. The atoms then move, by 10.1 amu^½ Å in mass-weighted distance, and give 1.56 eV to phonons, so the emission peaks at 2.09 eV. Of that relaxation, 0.45 eV is the correction for the cell's size, mostly for the ions' polarisation beyond it. The motion and its forces are only those within the cell. By the forces that set off that motion, the phonons' mean energy is 57 meV, and so the Huang–Rhys factor is 27. That makes the band 0.70 eV wide at half its height in the cold, and 0.79 eV at 300 K. The two states' parabolas cross 0.70 eV up, which is the classical barrier to capture without light. Any error in HSE06's gap passes into these energies.", "At a charge of −2 and −3 at least one starting structure didn't settle, or rearranged the whole cell, and is left out. Where La has a partly filled d or f shell, its levels are less sure, since r²SCAN misplaces such a shell. At a charge of −1 the extra electrons spread widely from each of the search's usual starting structures that settled in PBEsol, whose conduction band lies too low. So three distorted starting structures were relaxed again at a k-point where that band lies 0.14 eV higher. None gave a settled structure with those electrons localised in the gap. A DX centre isn't ruled out.", "These further numbers aren't settled. States at a charge of −2 and −3 aren't counted, since the whole cell rearranged. If they are counted, then by r²SCAN's own states, at +1, −1, −2 and −3, without the trapped one, (+1/−2) lies 1.13 eV below the conduction-band bottom, and (−2/−3) lies 0.87 eV below the conduction-band bottom.", "Another form of this crystal is 4 meV per atom lower, so this one may be unstable to a distortion that this supercell can't hold."]}, "run_times": {"this_property": ["Our DFT code, HSE06 single point with band energies (8 atoms, 3×3×3 k-mesh, bands at 2 k-points): 14 s on 16 vCPUs (AMD EPYC).", "Our DFT code, r²SCAN single point with band energies (8 atoms, 5×5×5 k-mesh, bands at 4 k-points): 5 s on 4 vCPUs (AMD EPYC).", "Our DFT code, r²SCAN DFPT Γ-point phonons, permittivity and Born charges with their ground state (8 atoms, 4×4×4 k-mesh, further k-points of its own for the field's response): 27 s on 4 vCPUs (AMD EPYC).", "pydefect, finite-size charge corrections, 29 runs: 1 to 3 s each on 4 vCPUs (AMD EPYC), summing to 69 s.", "Its runs, timed or not, include those on the perfect crystal, and any on an element, but not those behind its hull of competing phases."]}}